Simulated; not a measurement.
{"formula": "LiFe3Cl9", "space_group": "Cc", "property": "magnetic ground state among collinear orders", "method": {"name": "r²SCAN+U+rVV10 (U = 2.5 eV on Fe)", "program": "dft", "known_error": "On oxides and halides with a U in our tests, it told rightly whether a magnet has a net moment or is an antiferromagnet in 158 of 184, missed measured ordered moments by 0.3 μB on average, and gave an order to 10 of 11 that really have none. Its competing phases and elements may have used any of our builds. Put on one zero, their energies agreed within 0.13 meV per atom in nine of ten, but about one magnetic run in fifty ended in another state."}, "notes": ["The moments are spins alone, and a site's is that within a sphere whose radius is about 0.4 of its atom's shortest bond.", "A label such as Fe1 counts that element's sites, in the structure's order.", "In our tests on five chlorides and bromides, the gap in r²SCAN with a U was up to 1.5 eV too narrow."], "caution": "Some of these results are doubtful; see the notes after them.", "structure": {"cell": {"a": 14.16, "b": 10.596, "c": 11.872, "beta": 126.2}, "sites": [["Li", "4a", 0, 0.13, 0], ["Fe", "4a", 0.0817, 0.3611, 0.8212], ["Fe", "4a", 0.2112, 0.1528, 0.6584], ["Fe", "4a", 0.3462, 0.453, 0.6623], ["Cl", "4a", -0.0447, 0.3191, 0.8664], ["Cl", "4a", 0.0311, 0.4781, 0.189], ["Cl", "4a", 0.0719, 0.1849, 0.6983], ["Cl", "4a", 0.1746, 0.0296, 0.0516], ["Cl", "4a", 0.1872, 0.3094, 0.5169], ["Cl", "4a", 0.2599, 0.3557, 0.0248], ["Cl", "4a", 0.3418, 0.494, 0.3426], ["Cl", "4a", 0.3797, 0.1596, 0.8552], ["Cl", "4a", 0.5046, 0.3629, 0.6963]], "relaxed_in": "r²SCAN+U+rVV10 (U = 2.5 eV on Fe)", "starting_structure": "a calculated one from the Alexandria database"}, "values": {"magnetic_order": "antiferromagnetic", "kind_of_order_is_decided_in_this_method": true, "net_moment_μB_per_formula_unit": 0.0, "site_moments_μB": {"Fe1": [3.84, -3.84], "Fe2": [3.84, -3.84], "Fe3": [3.44, -3.44], "Cl1": [0.15, -0.15], "Cl2": [0.21, -0.21], "Cl4": [0.14, -0.14], "Cl5": [0.1, -0.1], "Cl6": [0.1, -0.1], "Cl7": [0.05, -0.05], "Cl8": [0.21, -0.21], "Cl9": [0.04, -0.04]}, "list_of_orders": [{"order": "the ground state's order (spins opposed in all of the Fe2–Fe3 pairs at 3.69 Å, all of the Fe1–Fe3 pairs at 4.04 Å, all at 5.12 Å and all of the Fe3–Fe3 pairs at 6.03 Å)", "energy_meV_per_magnetic_atom": -26}, {"order": "spins opposed in all of the Fe2–Fe3 pairs at 3.69 Å, all of the Fe1–Fe3 pairs at 4.04 Å, none at 5.12 Å and all of the Fe3–Fe3 pairs at 6.03 Å", "energy_meV_per_magnetic_atom": -25}, {"order": "spins opposed in half of the Fe2–Fe3 pairs at 3.69 Å, half of the Fe1–Fe3 pairs at 4.04 Å, half at 5.12 Å and all of the Fe3–Fe3 pairs at 6.03 Å", "energy_meV_per_magnetic_atom": -22}, {"order": "parallel spins", "energy_meV_per_magnetic_atom": 0}]}, "ground_state": {"method": "r²SCAN+U+rVV10", "program": "dft", "energy_above_hull_meV_per_atom": 105}, "notes_on_the_results": {"notes": ["By their coarse meshes of k-points, the list's energies can be several meV off.", "The crystal's relaxation moved far from the starting structure.", "Spins are opposed in all of the Fe2–Fe3 pairs at 3.70 Å and in all of the Fe1–Fe2 pairs at 4.02 Å.", "This is the lowest state found from 36 collinear starts. The list's distances and energies, per Fe, are from rougher runs with fewer k-points, on the structure relaxed from parallel spins. With the two compared states relaxed and with the full k-points, this state lies 28 meV per Fe below parallel spins. The list leaves out further states, from −22 up.", "The electrons with a U may settle in several states, and this is the lowest that a search found in this cell."]}}